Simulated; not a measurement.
{"formula": "MgZnSn2As4", "space_group": "I-4", "property": "point defect", "of": {"defect": "Al on Sn's site", "site": ["Sn", "2d", 0, 0.5, 0.75]}, "method": {"name": "HSE06 supercell at one k-point, with the atoms held where r²SCAN+rVV10 left them after a search in PBEsol, and corrected for its size", "program": "VASP 6.6.1, with our DFT code for the band gap and the permittivities, and pydefect 0.10.1 for the correction", "known_error": "Only two deep acceptors' levels were checked, which were 0.06 and 0.13 eV deeper than measured."}, "notes": ["Only the nearest neighbours are listed, so longer bonds may be left out.", "A shallow level's depth isn't the hybrid's own, since the model takes its mass and permittivity from the study in r²SCAN."], "caution": "Some of these results are doubtful; see the notes after them.", "structure": {"cell": {"a": 5.942, "c": 11.848}, "sites": [["Mg", "2a", 0, 0, 0], ["Zn", "2c", 0, 0.5, 0.25], ["Sn", "2b", 0, 0, 0.5], ["Sn", "2d", 0, 0.5, 0.75], ["As", "8g", 0.2376, 0.2593, 0.1288]], "relaxed_in": "r²SCAN+rVV10", "starting_structure": "a calculated one from the Open Quantum Materials Database"}, "values": {"host_band_gap_eV": 0.97, "stable_charges": [0, -1], "transition_levels": [{"charges": "0/-1", "above_valence_band_eV": 0.02, "below_conduction_band_eV": 0.95, "kind": "shallow acceptor"}]}, "ground_state": {"method": "r²SCAN+rVV10", "program": "our DFT code", "energy_above_hull_meV_per_atom": 8, "magnetic_order": "none"}, "notes_on_the_results": {"notes": ["Charges from +1 to −1 were calculated, in a supercell of 48 atoms whose images lie 11.1 Å apart. There, at one mean-value k-point, away from Γ, VASP relaxed nine defect structures with PBEsol, and then, with r²SCAN+rVV10, the best at each charge that the defect held. A relaxation stops, often at its first step in the second functional, once it is predicted to gain under 4 meV more in the first or 8 meV in the second, and that gain is counted. One that runs out of steps may have up to 50 meV left. The size correction (after Kumagai and Oba) uses a static permittivity of 13.6 to 14.1 by axis. Of two sites it is on the one that is lowest at a charge of −1, by 0.01 eV in PBEsol. Its other charges were started only there, and on another site its levels may differ.", "VASP then ran HSE06 on two of the defect's structures and on the perfect cell, with the atoms held. Those are the states that were stable in r²SCAN or might become so, and the hybrid hasn't tested any other charge. The valence-band top is the perfect cell's highest level, moved by r²SCAN's step from its k-point to the true top, and the gap of 1.0 eV is HSE06's by our DFT code. These values leave out spin–orbit coupling, which narrows the ground state's gap by 0.08 eV.", "As the Fermi level rises through the gap, the defect's charge goes from 0 to −1. (0/−1) is shallow: no deeper state of its hole was found, and a hydrogen-like model with a calculated band mass of 0.33 free-electron masses binds it by roughly 0.023 eV. No positive state was found to be stable in the gap.", "Counting from the valence-band top, the study from r²SCAN+rVV10's energies, in the same gap, has (0/−1) shallow, about 0.023 eV from the valence-band top by a hydrogen-like model.", "At a charge of −1, it has 4 As at 2.47 Å, where Sn had 4 As at 2.62 Å.", "In HSE06 some of the charge is in a band at a charge of 0, so that state is left out.", "These further numbers aren't settled. A state at a charge of 0 isn't counted, since some of the charge is in a band. If it is counted, then by HSE06's own states, at 0 and −1, (0/−1) lies 0.11 eV above the valence-band top. The energy of so spread a hole depends on the cell. At its one k-point, the perfect crystal's highest filled level lies 0.16 eV below the valence-band top, and the hole gains up to 0.10 eV by exchange with itself.", "The remaining notes are on the crystal's structure and ground state.", "At its size, the gap in r²SCAN+rVV10 is typically 20 to 40% too narrow, by our tests, and can be under half the real one."]}, "run_times": {"this_property": ["Our DFT code, r²SCAN single point, 2 runs (8 atoms): 8 s (4×4×4 k-mesh) and 13 s (200 k-points) on 4 vCPUs.", "Our DFT code, r²SCAN single point with band energies, 3 runs (8 atoms): from 9 s (5×5×5 k-mesh, bands at 4 k-points) to 29 s (128 k-points, bands at 97 k-points) on 4 vCPUs (AMD EPYC), summing to 49 s.", "Our DFT code, HSE06 single point with band energies (8 atoms, 75 k-points, bands at 1 k-point): 51 s on 16 vCPUs (AMD EPYC).", "Our DFT code, r²SCAN DFPT Γ-point phonons, permittivity and Born charges with their ground state (8 atoms, 200 k-points, further k-points of its own for the field's response): 2.3 min on 16 vCPUs (AMD EPYC).", "pydefect, finite-size charge corrections, 9 runs: 2 to 4 s each on 4 vCPUs, summing to 20 s.", "Its runs, timed or not, include those on the perfect crystal, and the semilocal search for the defect's structures."]}}